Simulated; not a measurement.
{"formula": "CrMn2", "space_group": "P6_3/mmc", "property": "orbital make-up of the electronic states", "method": {"name": "r²SCAN, with Löwdin's projections of the states", "program": "our DFT code", "known_error": "In our tests on 61 crystals, our DFT code and VASP agreed within 0.05 eV on a centre and 1 point on a share nine times in ten, but another choice of orbitals often changes a share by 10 to 60% of itself, and typically moves a centre by 0.1 eV, or by 0.3 for an early metal's d and 0.7 for a metal's p."}, "notes": ["Our DFT code projects the states on free atoms' orbitals, made orthogonal by Löwdin's method, and our own script averages over energy, so counts and shares are approximate.", "A shell's centre is the mean energy of the middle 80% of its filled states, over all its element's atoms, and its marks are the means around their 10% and 90% points. Its count includes its share of the bonds, so a formally empty shell has one too.", "Energies are from the Fermi level, and states are counted down to −12 eV, or −17 for Cr 3d. A shell may have gaps between its marks, so its centre is a mean and needn't be a level. Weight in a distant band can pull a mark far out, and the centre too.", "Densities of states are of both spins, and are converged to about 5%, except beside narrow peaks and in dips. Those at the Fermi level are averaged over about 0.1 eV, so beside a steep edge they take in its tail.", "The rest of the states lies in shells that aren't named, such as most elements' outer s, or in no orbital, as between the atoms. Most metals' empty p shells aren't projected on, so their neighbours' counts and shares take in part of that weight.", "The remaining notes are on the crystal's structure and ground state.", "r²SCAN puts the magnetic metals Cr, Fe and Co too low in energy beside many of their compounds, so one that has been made can seem unstable, most of all where that element is among its competing phases.", "r²SCAN can give a metal moments that are too large, or that the real one lacks, and can choose the wrong order.", "r²SCAN's large moments on Cr or Mn made several metals' volumes over 5% too large in our tests."], "caution": "The crystal's structure or ground state is in some doubt; see the notes after the results.", "values": {"filled_shells": {"Cr 3d": {"electrons_per_atom": 5.0, "centre_eV": -2.1, "lower_mark_eV": -3.9, "upper_mark_eV": -0.9}, "Mn 3d": {"electrons_per_atom": 5.7, "centre_eV": -3.26, "lower_mark_eV": -4.6, "upper_mark_eV": -1.2}}, "states_at_the_fermi_level_per_eV_per_atom": 0.59, "mean_states_per_eV_per_atom_in_ranges_from_the_fermi_level": {"−1.5 to 0 eV": 0.83, "−0.3 to 0 eV": 0.43, "0 to 0.3 eV": 0.94, "0 to 1.5 eV": 1.24}, "shares_at_the_fermi_level_percent": {"Mn 3d": 51, "Cr 3d": 34, "the rest": 15}, "states_at_the_fermi_level_per_eV_per_atom_of_its_element": {"Cr 3d": 0.6, "Mn 3d": 0.45}}, "structure": {"cell": {"a": 5.031, "c": 7.916}, "sites": [["Cr", "4f", "1/3", "2/3", 0.0668], ["Mn", "2a", 0, 0, 0], ["Mn", "6h", 0.8278, 0.6556, 0.25]], "relaxed_in": "r²SCAN", "starting_structure": "a calculated one from the Open Quantum Materials Database"}, "ground_state": {"method": "r²SCAN", "program": "our DFT code", "energy_above_hull_meV_per_atom": 193, "magnetic_order": "antiferromagnetic"}, "notes_on_the_results": {"notes": ["Within 1.5 eV of the Fermi level the density of states, per eV and atom and averaged over about 0.1 eV, is highest (1.64) at +1.15 eV. Within 1.5 eV of the Fermi level it is lowest (0.46) at −0.25 eV.", "The remaining notes are on the crystal's structure and ground state.", "In its magnetic order, a distortion strains the crystal by up to 0.3% and shifts atoms by up to 0.05 Å, which is averaged out in the structure that is given."]}, "run_times": {"this_property": ["Our DFT code, r²SCAN single point with density of states (24 atoms, 140 k-points, 936-point k-mesh for the density of states, spin-polarised): 2.8 min on 16 vCPUs (AMD EPYC)."]}}